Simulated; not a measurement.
{"formula": "Fe(IO3)3", "space_group": "P6_3", "property": "surface energy and band edges", "of": {"face": "(1 0 -1 0)", "termination": "O, with O at 0.62 Å, I at 0.85 Å and O at 2.41 Å beneath it as cut"}, "method": {"name": "r²SCAN on a slab, with HSE06 for the band edges that are marked so", "program": "dft", "known_error": "Magnets with a gap are untested, and on ten faces of other crystals ionisation energies were on average 0.8 eV too low in r²SCAN and 0.4 eV off in HSE06, and up to 1.7 and 1.1 too low."}, "notes": ["The slab was started in the crystal's magnetic order, and no other was tried at the face.", "The band edges are the crystal's own, and leave out the face's states in the gap.", "The moments are sizes, for each element's outermost atoms, however deep those lie. Each is within a sphere whose radius is about 0.4 of its atom's shortest bond, so a change in that bond at the face changes the value by that alone.", "The cut isn't flat, but goes round some atoms.", "The cut breaks 4.1 Fe–O (2.02 Å) bonds per nm², for the two new faces together.", "The slab's atoms weren't shaken in DFT, so any distortion that orders the orbitals at the face may have been missed. In our tests with a U on six faces whose ions have a choice of orbitals, shaking lowered two surface energies, by 12 and 23%.", "The slab is bare and stoichiometric. A learned potential (PET-OMat) chose its cut and starting positions, from which r²SCAN relaxed it, with its middle held. A reconstruction may have been missed.", "The values leave out spin–orbit coupling.", "The remaining notes are on the crystal's structure and ground state.", "r²SCAN can choose the wrong magnetic order, or give one to a crystal that really has none."], "caution": "Some of these results are doubtful; see the notes after them.", "values": {"surface_energy_J_per_m2": 0.44, "ionisation_energy_eV": 8.1, "electron_affinity_eV": 6.12, "ionisation_energy_hse06_eV": 9.21, "electron_affinity_hse06_eV": 5.47, "gap_at_face_eV": 1.56, "filled_surface_states_above_valence_top_eV": 0.42, "tensile_surface_stress_averaged_over_directions_N_per_m": 0.1, "outer_atoms_move_out_from_slab_middle_A": {"O": 0.49}, "moment_within_spheres_of_topmost_atoms_μB": {"Fe": 3.74}, "their_moment_within_spheres_in_the_crystal_μB": {"Fe": 3.93}}, "structure": {"cell": {"a": 9.277, "c": 5.251}, "sites": [["Fe", "2b", "1/3", "2/3", 0], ["I", "6c", 0.0216, 0.3363, 0.3621], ["O", "6c", 0.0503, 0.2229, 0.1112], ["O", "6c", 0.1273, 0.5466, 0.2169], ["O", "6c", 0.1885, 0.7115, 0.7705]], "relaxed_in": "r²SCAN", "starting_structure": "a calculated one from the Materials Project", "slab": {"atoms": 78, "thickness_A": 24.1, "surface_cell": {"a": 5.25, "b": 9.28, "gamma": 90.0}}}, "ground_state": {"method": "r²SCAN", "program": "dft", "energy_above_hull_meV_per_atom": 0, "magnetic_order": "antiferromagnetic"}, "notes_on_the_results": {"notes": ["Those differ slightly, which adds to the error of any difference between the runs, and can by itself fail a check.", "Relaxing moves O atoms by up to 1.7 Å, so the values are of a face that has rearranged, and may no longer end as it was cut.", "The remaining notes are on the crystal's structure and ground state.", "Without a U, the gap in r²SCAN of a compound with moments on an open d shell can be several times too narrow."]}, "run_times": {"this_property": ["The learned potential PET-OMat, first guess at the structure, which DFT may not use (26 atoms): 12 s on 4 vCPUs (AMD EPYC).", "The learned potential PET-OMat, screening and relaxations of candidate slabs, 5 runs: from 1.9 min (at most 96 atoms, 1 face) to 14 min (at most 200 atoms, 8 faces) on 16 vCPUs, summing to 25 min.", "r²SCAN relaxation in a fixed cell, 5 runs (spin-polarised, cell with vacuum): from 1.9 min (52 atoms, 8 k-points, 10 steps) to 5.5 min (130 atoms, 4 k-points, 9 steps) on 16 vCPUs (AMD EPYC), summing to 15 min.", "r²SCAN single point, 13 runs (spin-polarised): from 11 s (26 atoms, 36 k-points) to 5.0 min (26 atoms, 684 k-points) on 16 vCPUs, summing to 21 min.", "r²SCAN single point (26 atoms, 28 k-points, spin-polarised): 61 s on 4 vCPUs (AMD EPYC).", "r²SCAN single point (130 atoms, 36 k-points, spin-polarised, cell with vacuum): 19 min on 32 vCPUs (Intel Xeon).", "r²SCAN single point with band energies, 3 runs (spin-polarised): from 15 s (26 atoms, 36 k-points, bands at 1 k-point) to 10 min (130 atoms, 8 k-points, bands at 22 k-points, cell with vacuum) on 16 vCPUs (AMD EPYC), summing to 14 min.", "HSE06 single point with band energies (26 atoms, 36 k-points, bands at 7 k-points, spin-polarised): 3.0 min on 16 vCPUs (AMD EPYC).", "HSE06 single point, 2 runs (spin-polarised, cell with vacuum): 3.8 min (52 atoms, 6 k-points) and 4.6 min (78 atoms, 3 k-points) on 16 vCPUs (AMD EPYC).", "r²SCAN single point (78 atoms, 9 k-points, spin-polarised, cell with vacuum): 17 min on 32 vCPUs (Intel Xeon).", "r²SCAN single point (78 atoms, 36 k-points, spin-polarised, cell with vacuum): 13 min on 16 vCPUs (AMD EPYC).", "Together these used 46 vCPU-hours.", "These runs were for 5 cuts of its faces together."]}}